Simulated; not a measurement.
{"formula": "CuNiZrTe3", "space_group": "C2/m", "property": "band gap", "method": {"name": "HSE06, without phonons or spin–orbit coupling", "program": "dft", "known_error": "In our tests HSE06 left no gap in two magnets that are measured to have one of about 1 eV or more."}, "notes": ["The calculation keeps the crystal's symmetry, so it could miss a gap that needs orbitals or charges to order, or atoms to pair.", "The remaining notes are on the crystal's structure and ground state.", "r²SCAN can give a metal moments that are too large, or that the real one lacks, and can choose the wrong order."], "caution": "The crystal's structure or ground state is in some doubt; see the notes after the results.", "values": {"band_gap_eV": 0.0, "sizes_of_the_largest_moments_within_atomic_spheres_μB": {"Ni": 0.91}}, "structure": {"cell": {"a": 20.423, "b": 4.044, "c": 7.334, "beta": 100.68}, "sites": [["Cu", "4i", 0.0514, 0, 0.1472], ["Ni", "4i", 0.2795, 0, 0.5911], ["Zr", "4i", 0.3505, 0, 0.9568], ["Te", "4i", 0.0755, 0, 0.8147], ["Te", "4i", 0.2528, 0, 0.2311], ["Te", "4i", 0.4074, 0, 0.6406]], "relaxed_in": "r²SCAN", "starting_structure": "a calculated one, made by putting other elements into a structure from the Materials Project or the Crystallography Open Database and relaxing it with the learned potential PET-OMat"}, "ground_state": {"method": "r²SCAN", "program": "dft", "energy_above_hull_meV_per_atom": 40, "band_gap_eV": 0.0, "band_gap_with_spin_orbit_eV": 0.0, "magnetic_order": "antiferromagnetic"}, "notes_on_the_results": {"notes": ["The remaining notes are on the crystal's structure and ground state.", "In its magnetic order, a distortion strains the crystal by up to 0.5% and shifts atoms by up to 0.06 Å, which is averaged out in the structure that is given."]}, "run_times": {"this_property": ["HSE06 single point with band energies, 2 runs (24 atoms, 24 k-points, bands at 11 k-points, spin-polarised): 2.6 to 5.9 min each on 32 vCPUs (AMD EPYC).", "PBEsol+U single point, 2 runs (24 atoms, 6 k-points, spin-polarised): 20 to 33 s each on 4 vCPUs (AMD EPYC).", "PBEsol+U search for the lowest filling of the orbitals (24 atoms, 6 k-points, spin-polarised, light settings): 14 min on 4 vCPUs (AMD EPYC).", "Together these used 5.5 vCPU-hours."]}}